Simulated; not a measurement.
{"material": "PtTe₂ on Mo₀.₇₅W₀.₂₅Se₂", "family": "stacked monolayers of transition-metal dichalcogenides", "design": {"first": "Mo0.75W0.25Se2", "second": "PtTe2"}, "what": "The band offsets of one monolayer on another. The barrier for an electron is the second sheet's conduction edge less the first's, and for a hole the first's valence edge less the second's. Where a sheet's two faces are of different elements, the one named last faces the other sheet. A polar sheet's free structure may be given either way up. No sheet's stability was tested. Structures are Cartesian, in Å.", "method": "Each free sheet is relaxed in r²SCAN+rVV10 within its structure type, after a rough relaxation in PBEsol. Its band edges against the vacuum are HSE06's, with r²SCAN's shift by spin–orbit coupling. A slightly strained common cell, relaxed in r²SCAN+rVV10, adds the dipole that joining makes. It stands for a twisted or incommensurate stack, on which the spacing and binding depend. The sheets' mixing of states and screening of each other are left out, as are excitons, and an alloy is one ordered cell. All is in VASP, without spin polarisation.", "check_against_measurements": {"summary": "Five measured barriers for electrons, all between dichalcogenides of Mo, W or Pt, were missed by 0.07 eV on average, and the difference between two that share a sheet by 0.13 eV, against 0.29 for predicting no change. Three are differences of excitons' energies that neglect their binding, so are probably too small (Baranowski 2017, Catanzaro 2023, Zhao 2024), one is converted from a valence offset (Li 2021, with Goryca 2019's gaps), and the only one from tunnelling spectra was missed by 0.26 eV (Zhang 2025). No polar sheet, no sheet of Zr, Hf or Pd, and no gap or binding energy was checked.", "properties": {"barrier for electrons": {"bar": "missed, with only five measured junctions and four independent changes, where it asks for six of each (their error in a change was 0.13 eV, against 0.29 for predicting none)", "least_change_taken_as_resolved": "0.3 eV"}}, "failed": {"barrier for holes": "an error in a change of 1.12 eV, against a bar of 0.35 and 1.07 for predicting no change, mostly through three doubtful measurements among nine"}}, "caution": "Some of these results are doubtful; see the notes after them.", "first": {"name": "Mo0.75W0.25Se2", "formula": "Mo3WSe8", "structure_type": "trigonal prisms, with the metals ordered in a 2×2 cell", "edges_against_the_facing_vacuum_eV": {"r2SCAN": {"valence": -5.492, "conduction": -3.923}, "HSE06": {"valence": -5.688, "conduction": -3.773}, "HSE06_with_spin_orbit_shift": {"valence": -5.556, "conduction": -3.78}}, "edges_in_this_cell's_zone": ["K", "K"], "gap_eV": 1.776, "least_direct_gap_eV": 1.776, "vacuum_rise_from_far_to_facing_side_eV": -0.0, "before_relaxing": {"symbols": ["Se", "Mo", "Se", "Se", "Mo", "Se", "Se", "Mo", "Se", "Se", "W", "Se"], "cell": [[6.7072, 0.0, 0.0], [-3.3536, 5.808606, 0.0], [0.0, 0.0, 17.349461]], "positions": [[-0.0, 1.936202, 7.0], [0.0, 0.0, 8.674731], [-0.0, 1.936202, 10.349461], [-1.6768, 4.840505, 7.0], [-1.6768, 2.904303, 8.674731], [-1.6768, 4.840505, 10.349461], [3.3536, 1.936202, 7.0], [3.3536, 0.0, 8.674731], [3.3536, 1.936202, 10.349461], [1.6768, 4.840505, 7.0], [1.6768, 2.904303, 8.674731], [1.6768, 4.840505, 10.349461]]}, "relaxed": {"symbols": ["Se", "Mo", "Se", "Se", "Mo", "Se", "Se", "Mo", "Se", "Se", "W", "Se"], "cell": [[6.615529, 0.0, 0.0], [-3.307764, 5.729216, 0.0], [0.0, 0.0, 17.323961]], "positions": [[0.001049, 1.910344, 7.00189], [-3.303195, 5.726578, 8.661981], [0.001049, 1.910344, 10.322072], [-1.653882, 4.774347, 7.0], [-1.653882, 2.869885, 8.661981], [-1.653882, 4.774347, 10.323961], [3.306716, 1.910344, 7.00189], [-0.00457, 5.726578, 8.661981], [3.306716, 1.910344, 10.322072], [1.653882, 4.773136, 7.00189], [1.653882, 2.864608, 8.661981], [1.653882, 4.773136, 10.322072]]}}, "second": {"name": "PtTe2", "formula": "PtTe2", "structure_type": "octahedra, like CdI₂", "edges_against_the_facing_vacuum_eV": {"r2SCAN": {"valence": -4.886, "conduction": -4.085}, "HSE06": {"valence": -4.987, "conduction": -3.945}, "HSE06_with_spin_orbit_shift": {"valence": -4.587, "conduction": -3.94}}, "edges_in_this_cell's_zone": ["Γ", "0.79 Å⁻¹ from Γ"], "gap_eV": 0.646, "least_direct_gap_eV": 1.376, "vacuum_rise_from_far_to_facing_side_eV": 0.0, "before_relaxing": {"symbols": ["Te", "Pt", "Te"], "cell": [[3.9182, 0.0, 0.0], [-1.9591, 3.393261, 0.0], [0.0, 0.0, 17.092035]], "positions": [[0.0, 2.262174, 7.0], [0.0, 0.0, 8.546017], [1.9591, 1.131087, 10.092035]]}, "relaxed": {"symbols": ["Te", "Pt", "Te"], "cell": [[3.96068, 0.0, 0.0], [-1.98034, 3.43005, 0.0], [0.0, 0.0, 16.809308]], "positions": [[-0.0, 2.2867, 7.0], [-0.0, 0.0, 8.404654], [1.98034, 1.14335, 9.809308]]}}, "alignment": "type I, with both carriers lowest in PtTe₂", "barriers_from_first_into_second_eV": {"electron": -0.155, "hole": -0.975}, "stack": {"principal_strains": [[-0.0068, -0.0068], [0.0069, 0.0069]], "spacing_A": 3.644, "rigid_binding_meV_per_A2": 15.86, "rise_of_second_sheet_by_the_dipole_eV": 0.005, "before_relaxing": {"symbols": ["Se", "Mo", "Se", "Se", "Mo", "Se", "Se", "Mo", "Se", "Se", "W", "Se", "Se", "Mo", "Se", "Se", "Mo", "Se", "Se", "Mo", "Se", "Se", "W", "Se", "Se", "Mo", "Se", "Se", "Mo", "Se", "Se", "Mo", "Se", "Se", "W", "Se", "Se", "Mo", "Se", "Se", "Mo", "Se", "Se", "Mo", "Se", "Se", "W", "Se", "Se", "Mo", "Se", "Se", "Mo", "Se", "Se", "Mo", "Se", "Se", "W", "Se", "Se", "Mo", "Se", "Se", "Mo", "Se", "Se", "Mo", "Se", "Se", "W", "Se", "Se", "Mo", "Se", "Se", "Mo", "Se", "Se", "Mo", "Se", "Se", "W", "Se", "Te", "Pt", "Te", "Te", "Pt", "Te", "Te", "Pt", "Te", "Te", "Pt", "Te", "Te", "Pt", "Te", "Te", "Pt", "Te", "Te", "Pt", "Te", "Te", "Pt", "Te", "Te", "Pt", "Te", "Te", "Pt", "Te", "Te", "Pt", "Te", "Te", "Pt", "Te", "Te", "Pt", "Te", "Te", "Pt", "Te", "Te", "Pt", "Te", "Te", "Pt", "Te", "Te", "Pt", "Te", "Te", "Pt", "Te", "Te", "Pt", "Te"], "cell": [[17.384034, 0.0, 0.0], [-8.692016, 15.055016, 0.0], [0.0, 0.0, 23.562269]], "positions": [[-1.24211, 11.469352, 7.00189], [3.720006, 10.752593, 8.661981], [-1.24211, 11.469352, 10.322072], [1.862576, 10.39513, 7.0], [0.624291, 11.824979, 8.661981], [1.862576, 10.39513, 10.323961], [-3.723968, 9.319999, 7.00189], [1.243434, 8.607819, 8.661981], [-3.723968, 9.319999, 10.322072], [-0.621644, 8.245323, 7.00189], [-1.862574, 9.678225, 8.661981], [-0.621644, 8.245323, 10.322072], [4.966474, 9.318636, 7.00189], [9.928589, 8.601876, 8.661981], [4.966474, 9.318636, 10.322072], [8.07116, 8.244414, 7.0], [6.832874, 9.674263, 8.661981], [8.07116, 8.244414, 10.323961], [2.484615, 7.169283, 7.00189], [7.452017, 6.457102, 8.661981], [2.484615, 7.169283, 10.322072], [5.586939, 6.094606, 7.00189], [4.34601, 7.527508, 8.661981], [5.586939, 6.094606, 10.322072], [11.175057, 7.167919, 7.00189], [-1.246862, 6.45116, 8.661981], [11.175057, 7.167919, 10.322072], [-3.104291, 6.093697, 7.0], [-4.342577, 7.523546, 8.661981], [-3.104291, 6.093697, 10.323961], [8.693199, 5.018566, 7.00189], [13.660601, 4.306386, 8.661981], [8.693199, 5.018566, 10.322072], [11.795523, 3.94389, 7.00189], [10.554593, 5.376792, 8.661981], [11.795523, 3.94389, 10.322072], [-0.000393, 5.017202, 7.00189], [4.961722, 4.300443, 8.661981], [-0.000393, 5.017202, 10.322072], [3.104293, 3.94298, 7.0], [1.866007, 5.37283, 8.661981], [3.104293, 3.94298, 10.323961], [14.901782, 2.86785, 7.00189], [2.48515, 2.155669, 8.661981], [14.901782, 2.86785, 10.322072], [0.620072, 1.793173, 7.00189], [-0.620858, 3.226075, 8.661981], [0.620072, 1.793173, 10.322072], [6.20819, 2.866486, 7.00189], [11.170305, 2.149726, 8.661981], [6.20819, 2.866486, 10.322072], [9.312876, 1.792264, 7.0], [8.07459, 3.222113, 8.661981], [9.312876, 1.792264, 10.323961], [3.726331, 0.717133, 7.00189], [8.693733, 0.004952, 8.661981], [3.726331, 0.717133, 10.322072], [-1.86336, 14.697473, 7.00189], [5.587726, 1.075359, 8.661981], [-1.86336, 14.697473, 10.322072], [12.416774, 0.715769, 7.00189], [8.686873, 15.054026, 8.661981], [12.416774, 0.715769, 10.322072], [6.829444, 14.696563, 7.0], [14.283174, 1.071396, 8.661981], [6.829444, 14.696563, 10.323961], [1.242899, 13.621433, 7.00189], [6.210301, 12.909252, 8.661981], [1.242899, 13.621433, 10.322072], [4.345223, 12.546756, 7.00189], [3.104293, 13.979658, 8.661981], [4.345223, 12.546756, 10.322072], [-7.450693, 13.620069, 7.00189], [-2.488578, 12.903309, 8.661981], [-7.450693, 13.620069, 10.322072], [-4.346007, 12.545847, 7.0], [-5.584293, 13.975696, 8.661981], [-4.346007, 12.545847, 10.323961], [7.451482, 11.470716, 7.00189], [-4.96515, 10.758535, 8.661981], [7.451482, 11.470716, 10.322072], [10.553807, 10.39604, 7.00189], [9.312877, 11.828942, 8.661981], [10.553807, 10.39604, 10.322072], [13.119289, 0.698246, 16.562269], [14.491712, 2.547108, 15.157615], [12.20434, 2.811231, 13.752961], [10.374442, 7.0372, 16.562269], [11.746865, 8.886062, 15.157615], [9.459493, 9.150185, 13.752961], [9.916967, 3.075354, 16.562269], [11.289391, 4.924216, 15.157615], [9.002018, 5.188339, 13.752961], [0.767476, 14.168524, 16.562269], [10.831916, 0.962369, 15.157615], [8.544543, 1.226492, 13.752961], [7.17212, 9.414308, 16.562269], [8.544544, 11.26317, 15.157615], [6.257171, 11.527293, 13.752961], [6.714645, 5.452462, 16.562269], [8.087069, 7.301324, 15.157615], [5.799696, 7.565447, 13.752961], [6.25717, 1.490615, 16.562269], [7.629594, 3.339477, 15.157615], [5.342221, 3.6036, 13.752961], [3.969798, 11.791416, 16.562269], [5.342222, 13.640278, 15.157615], [3.054849, 13.904401, 13.752961], [3.512323, 7.82957, 16.562269], [4.884747, 9.678431, 15.157615], [2.597374, 9.942554, 13.752961], [3.054848, 3.867723, 16.562269], [4.427272, 5.716585, 15.157615], [2.139899, 5.980708, 13.752961], [-6.094643, 14.960893, 16.562269], [3.969797, 1.754739, 15.157615], [1.682424, 2.018862, 13.752961], [0.310001, 10.206678, 16.562269], [1.682425, 12.055539, 15.157615], [-0.604948, 12.319662, 13.752961], [-0.147474, 6.244831, 16.562269], [1.22495, 8.093693, 15.157615], [-1.062423, 8.357816, 13.752961], [-0.604949, 2.282985, 16.562269], [0.767475, 4.131846, 15.157615], [-1.519898, 4.395969, 13.752961], [7.629595, 13.376155, 16.562269], [0.31, 0.17, 15.157615], [15.406661, 0.434123, 13.752961], [-2.892321, 12.583785, 16.562269], [-1.519897, 14.432647, 15.157615], [-3.80727, 14.69677, 13.752961], [-3.349796, 8.621939, 16.562269], [-1.977372, 10.470801, 15.157615], [-4.264745, 10.734924, 13.752961], [13.576763, 4.660093, 16.562269], [-2.434847, 6.508954, 15.157615], [12.661814, 6.773077, 13.752961], [10.831917, 10.999047, 16.562269], [-5.179694, 12.847908, 15.157615], [9.916968, 13.112032, 13.752961]]}, "relaxed": {"symbols": ["Se", "Mo", "Se", "Se", "Mo", "Se", "Se", "Mo", "Se", "Se", "W", "Se", "Se", "Mo", "Se", "Se", "Mo", "Se", "Se", "Mo", "Se", "Se", "W", "Se", "Se", "Mo", "Se", "Se", "Mo", "Se", "Se", "Mo", "Se", "Se", "W", "Se", "Se", "Mo", "Se", "Se", "Mo", "Se", "Se", "Mo", "Se", "Se", "W", "Se", "Se", "Mo", "Se", "Se", "Mo", "Se", "Se", "Mo", "Se", "Se", "W", "Se", "Se", "Mo", "Se", "Se", "Mo", "Se", "Se", "Mo", "Se", "Se", "W", "Se", "Se", "Mo", "Se", "Se", "Mo", "Se", "Se", "Mo", "Se", "Se", "W", "Se", "Te", "Pt", "Te", "Te", "Pt", "Te", "Te", "Pt", "Te", "Te", "Pt", "Te", "Te", "Pt", "Te", "Te", "Pt", "Te", "Te", "Pt", "Te", "Te", "Pt", "Te", "Te", "Pt", "Te", "Te", "Pt", "Te", "Te", "Pt", "Te", "Te", "Pt", "Te", "Te", "Pt", "Te", "Te", "Pt", "Te", "Te", "Pt", "Te", "Te", "Pt", "Te", "Te", "Pt", "Te", "Te", "Pt", "Te", "Te", "Pt", "Te"], "cell": [[17.384034, 0.0, 0.0], [-8.692016, 15.055016, 0.0], [0.0, 0.0, 23.773536]], "positions": [[-1.242611, 11.470315, 7.003356], [3.719611, 10.753087, 8.673391], [-1.245804, 11.464786, 10.338627], [1.862798, 10.396104, 7.000265], [0.622092, 11.826593, 8.670662], [1.856663, 10.398623, 10.337831], [-3.725422, 9.318872, 7.004537], [1.244811, 8.608962, 8.666895], [-3.723249, 9.315474, 10.345209], [-0.621251, 8.24403, 7.001283], [-1.863715, 9.675729, 8.669488], [-0.616533, 8.243049, 10.329691], [4.967022, 9.319343, 7.005601], [9.927569, 8.603026, 8.674659], [4.965776, 9.321198, 10.348523], [8.070652, 8.24504, 7.002599], [6.832961, 9.674006, 8.674904], [8.068864, 8.242112, 10.348505], [2.48506, 7.169185, 7.003811], [7.449514, 6.457474, 8.670021], [2.484561, 7.174818, 10.341554], [5.58633, 6.093507, 7.004505], [4.34762, 7.528296, 8.674851], [5.586646, 6.088649, 10.344363], [11.175182, 7.17013, 7.004506], [-1.24614, 6.449508, 8.671021], [11.170573, 7.170336, 10.345465], [-3.104807, 6.093223, 7.002822], [-4.343249, 7.52239, 8.674817], [-3.101732, 6.09347, 10.349384], [8.691965, 5.018897, 7.001061], [13.661099, 4.306794, 8.674781], [8.688495, 5.016399, 10.326477], [11.796799, 3.944139, 7.003979], [10.553896, 5.379745, 8.669482], [11.79355, 3.949961, 10.340561], [0.00053, 5.017762, 7.004514], [4.961439, 4.298363, 8.673733], [0.003822, 5.019402, 10.344867], [3.104406, 3.943188, 7.003101], [1.867747, 5.373694, 8.673895], [3.103901, 3.9429, 10.351599], [14.900759, 2.867392, 7.005448], [2.483685, 2.156959, 8.673727], [14.899785, 2.865067, 10.347494], [0.620432, 1.793639, 7.003207], [-0.621758, 3.226797, 8.673923], [0.614785, 1.791023, 10.339395], [6.207662, 2.866147, 7.00347], [11.172789, 2.150979, 8.671609], [6.213958, 2.863569, 10.340052], [9.314219, 1.791354, 7.000519], [8.075249, 3.220327, 8.666094], [9.319091, 1.796893, 10.339167], [3.725398, 0.718043, 7.004866], [8.69456, 0.005269, 8.674305], [3.722228, 0.720126, 10.345317], [-1.862622, 14.697145, 7.00562], [5.587904, 1.074397, 8.674846], [-1.861155, 14.696697, 10.348378], [12.41691, 0.715981, 7.005203], [8.685449, 15.054574, 8.666465], [12.417479, 0.716188, 10.347573], [6.828273, 14.696371, 7.0], [14.282413, 1.070272, 8.673368], [6.829866, 14.689726, 10.336865], [1.241779, 13.621907, 7.005021], [6.210168, 12.906653, 8.670487], [1.240476, 13.621359, 10.347437], [4.345061, 12.546031, 7.004704], [3.103397, 13.979141, 8.675631], [4.345838, 12.545219, 10.34639], [-7.450004, 13.620921, 7.001459], [-2.489363, 12.903597, 8.674214], [-7.450303, 13.625989, 10.330277], [-4.345746, 12.545724, 7.002878], [-5.583182, 13.977378, 8.671202], [-4.346954, 12.547369, 10.348806], [7.451229, 11.469779, 7.003756], [-4.964031, 10.758203, 8.674669], [7.457078, 11.471001, 10.340744], [10.554983, 10.394881, 7.004864], [9.314933, 11.829025, 8.670359], [10.557079, 10.398146, 10.346464], [13.118302, 0.698601, 16.770963], [14.491663, 2.547885, 15.380518], [12.206457, 2.807511, 13.985703], [10.374279, 7.037143, 16.770463], [11.746978, 8.885383, 15.376106], [9.459245, 9.148105, 13.983172], [9.917125, 3.075668, 16.770433], [11.290579, 4.924516, 15.378025], [9.006441, 5.191097, 13.994971], [0.767692, 14.167747, 16.771202], [10.832104, 0.962064, 15.376266], [8.538334, 1.220875, 13.98799], [7.172614, 9.413811, 16.773385], [8.54421, 11.262867, 15.377646], [6.252296, 11.526486, 13.98577], [6.713763, 5.452052, 16.770989], [8.086582, 7.301528, 15.378787], [5.799658, 7.569442, 13.982839], [6.258126, 1.490643, 16.772288], [7.628732, 3.339773, 15.377092], [5.337392, 3.60811, 13.98615], [3.970524, 11.792146, 16.771225], [5.341716, 13.640845, 15.376554], [3.055267, 13.904789, 13.981946], [3.511728, 7.830294, 16.771675], [4.885753, 9.678529, 15.380454], [2.605169, 9.939573, 13.988863], [3.055141, 3.867415, 16.770032], [4.42686, 5.716113, 15.377299], [2.137737, 5.974737, 13.985478], [-6.09443, 14.961765, 16.771378], [3.970571, 1.754003, 15.378081], [1.689753, 2.020267, 13.987179], [0.30991, 10.20656, 16.770336], [1.682917, 12.055588, 15.376714], [-0.602461, 12.324578, 13.9876], [-0.146642, 6.244371, 16.771219], [1.225702, 8.093288, 15.375925], [-1.06823, 8.358709, 13.994254], [-0.605365, 2.282159, 16.771914], [0.768228, 4.13085, 15.378557], [-1.521951, 4.395315, 13.982685], [7.630196, 13.375895, 16.770402], [0.311079, 0.170444, 15.377056], [15.404978, 0.442438, 13.990086], [-2.893314, 12.583627, 16.773222], [-1.520008, 14.432984, 15.380241], [-3.80481, 14.69503, 13.982196], [-3.349862, 8.621874, 16.77072], [-1.978236, 10.470648, 15.378041], [-4.267033, 10.738005, 13.983636], [13.57676, 4.660863, 16.773536], [-2.435212, 6.508518, 15.379097], [12.665055, 6.772491, 13.983136], [10.832042, 10.99867, 16.770314], [-5.179345, 12.847363, 15.378327], [-7.466726, 13.105934, 13.993301]]}}, "notes_on_the_results": {"warnings": ["One barrier is too near zero for this method to settle the type of alignment."]}, "run_times": ["r²SCAN+rVV10 relaxation of a free sheet in VASP, on 5×5 k-points (12 atoms): 1,054 s on 16 vCPUs (AMD EPYC).", "r²SCAN and HSE06 bands of a free sheet in VASP, on 6×6 k-points (12 atoms): 244 s on 60 vCPUs (AMD EPYC).", "r²SCAN bands of a free sheet with spin–orbit coupling in VASP, on 6×6 k-points (12 atoms): 216 s on 60 vCPUs (AMD EPYC).", "r²SCAN+rVV10 relaxation of a free sheet in VASP, on 8×8 k-points (3 atoms): 242 s on 16 vCPUs (AMD EPYC).", "r²SCAN and HSE06 bands of a free sheet in VASP, on 12×12 k-points (3 atoms): 158 s on 16 vCPUs (Intel Xeon).", "r²SCAN bands of a free sheet with spin–orbit coupling in VASP, on 24×24 k-points (3 atoms): 163 s on 16 vCPUs (Intel Xeon).", "r²SCAN+rVV10 search for the stack's spacing in VASP, on 2×2 k-points (141 atoms): 6,860 s on 60 vCPUs (AMD EPYC).", "r²SCAN+rVV10 relaxation of the stack in VASP, on 2×2 k-points (141 atoms): 6,060 s on 60 vCPUs (AMD EPYC).", "r²SCAN+rVV10 energy and dipole of the stack in VASP, on 2×2 k-points (141 atoms): 2,294 s on 60 vCPUs (Intel Xeon).", "r²SCAN+rVV10 energy and dipole of the stack's lower sheet in VASP, on 2×2 k-points (84 atoms): 2,083 s on 60 vCPUs (AMD EPYC).", "r²SCAN+rVV10 energy and dipole of the stack's upper sheet in VASP, on 2×2 k-points (57 atoms): 2,051 s on 60 vCPUs (Intel Xeon)."]}